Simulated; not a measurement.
{"formula": "PbLu2Te4", "space_group": "P2/m", "property": "orbital make-up of the electronic states", "method": {"name": "r²SCAN+rVV10, with Löwdin's projections of the states", "program": "our DFT code", "known_error": "In our tests on 61 crystals, our DFT code and VASP agreed within 0.05 eV on a centre and 1 point on a share nine times in ten, but another choice of orbitals often changes a share by 10 to 60% of itself, and typically moves a centre by 0.1 eV, or by 0.3 for an early metal's d and 0.7 for a metal's p."}, "notes": ["Our DFT code projects the states on free atoms' orbitals, made orthogonal by Löwdin's method, and our own script averages over energy, so counts and shares are approximate.", "A shell's centre is the mean energy of the middle 80% of its filled states, over all its element's atoms, and its marks are the means around their 10% and 90% points. Its count includes its share of the bonds, so a formally empty shell has one too.", "The shares of the highest filled and the lowest empty state are means over any states that are degenerate with them. Those within 0.3 eV can differ, since a flatter band nearby can outweigh that state.", "The rest of the states lies in shells that aren't named, such as most elements' outer s, or in no orbital, as between the atoms. Most metals' empty p shells aren't projected on, so their neighbours' counts and shares take in part of that weight.", "The d shell of Lu is wide enough to take in part of the neighbours' states, so its weight in the filled states can be too high.", "r²SCAN puts Lu's filled 4f levels too high, so their centre is too shallow.", "These states are calculated without spin–orbit coupling, which would split Lu 4f, Pb 6p and Te 5p.", "The remaining notes are on the crystal's structure and ground state.", "Without spin–orbit coupling, the gap in r²SCAN+rVV10 of a compound of Pb, Bi or Po can be far wider than the real one, as it is in PbTe and Bi₂Te₃.", "With spin–orbit coupling a gap in r²SCAN+rVV10 is usually too narrow, so it needn't be nearer the real one than the gap without."], "caution": "The crystal's structure or ground state is in some doubt; see the notes after the results.", "values": {"filled_shells": {"Pb 6s": {"electrons_per_atom": 1.9, "centre_eV": -7.72, "lower_mark_eV": -10.8, "upper_mark_eV": -1.8}, "Pb 6p": {"electrons_per_atom": 1.7, "centre_eV": null, "lower_mark_eV": null, "upper_mark_eV": -2.0}, "Lu 5d": {"electrons_per_atom": 1.9, "centre_eV": null, "lower_mark_eV": null, "upper_mark_eV": -1.1}, "Lu 4f": {"electrons_per_atom": 14.0, "centre_eV": -5.09, "lower_mark_eV": -5.3, "upper_mark_eV": -4.9}, "Te 5s": {"electrons_per_atom": 1.7, "centre_eV": -10.68, "lower_mark_eV": -11.5, "upper_mark_eV": -8.6}, "Te 5p": {"electrons_per_atom": 4.5, "centre_eV": -2.11, "lower_mark_eV": -3.8, "upper_mark_eV": -0.7}}, "shares_within_0.3_eV_of_the_valence_band_top_percent": {"Te 5p": 92, "Lu 5d": 4, "Pb 6s": 1, "Pb 6p": 1, "Lu 4f": 1, "the rest": 2}, "shares_within_0.3_eV_of_the_conduction_band_bottom_percent": {"Lu 5d": 58, "Pb 6p": 17, "Te 5p": 7, "Te 5s": 3, "the rest": 16}, "shares_of_the_highest_filled_state_percent": {"Te 5p": 94, "Pb 6s": 3, "Lu 4f": 1, "the rest": 1}, "shares_of_the_lowest_empty_state_percent": {"Pb 6p": 37, "Lu 5d": 25, "Te 5p": 4, "Te 5s": 2, "the rest": 32}}, "structure": {"cell": {"a": 7.397, "b": 4.329, "c": 7.82, "beta": 107.68}, "sites": [["Pb", "1a", 0, 0, 0], ["Lu", "1f", 0, 0.5, 0.5], ["Lu", "1g", 0.5, 0, 0.5], ["Te", "2m", 0.2456, 0, 0.7294], ["Te", "2n", 0.2638, 0.5, 0.265]], "relaxed_in": "r²SCAN+rVV10", "starting_structure": "a calculated one, made by putting other elements into a structure from the Materials Project or the Crystallography Open Database and relaxing it with the learned potential PET-OMat"}, "ground_state": {"method": "r²SCAN+rVV10", "program": "our DFT code", "energy_above_hull_meV_per_atom": 37, "magnetic_order": "none"}, "notes_on_the_results": {"notes": ["Part of Pb 6p lies far down, among the s bands, which pull its lower mark down to −10.8 eV, and can pull its centre too, which comes out at −4.06 eV, so neither is given as a value.", "Part of Lu 5d lies far down, among the s bands, which pull its lower mark down to −10.4 eV, and can pull its centre too, which comes out at −3.06 eV, so neither is given as a value.", "Energies are from the valence-band top, and states are counted down to −12 eV, or −17 for Pb 6s, Pb 6p, Lu 5d, Te 5s and Te 5p. A shell may have gaps between its marks, so its centre is a mean and needn't be a level. Weight in a distant band can pull a mark far out, and the centre too.", "The remaining notes are on the crystal's structure and ground state.", "Another structure of this formula, one built by analogy with a form of PbLu₂S₄, in space group Pnma, lies 9 meV per atom below the crystal."]}, "run_times": {"this_property": ["Our DFT code, r²SCAN+rVV10 single point with density of states (7 atoms, 96 k-points, 832-point k-mesh for the density of states): 49 s on 16 vCPUs (Intel Xeon)."]}}